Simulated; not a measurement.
{"formula": "BaCa2F7", "space_group": "C2/m", "property": "band gap and magnetic moments under pressure", "method": {"name": "r²SCAN, from cells of slightly less and more volume with the shape and atoms relaxed, at 0 K", "program": "dft", "known_error": "In our tests of r²SCAN on nine mostly stiff crystals without moments, the gap's dE/d ln V was on average 1.0 eV from the measured one and its dE/dP 7 meV per GPa, though a soft crystal's error per GPa can be many times that, and those tests say nothing of a magnet's slopes."}, "notes": ["The remaining notes are on the crystal's structure and ground state.", "Where the moments lie on non-metals, the gap in r²SCAN can be far narrower than a hybrid functional's.", "r²SCAN can choose the wrong magnetic order, or give one to a crystal that really has none."], "caution": "Some of these results are doubtful; see the notes after them.", "structure": {"cell": {"a": 18.167, "b": 4.026, "c": 3.948, "beta": 99.65}, "sites": [["Ba", "2a", 0, 0, 0], ["Ca", "4i", 0.3252, 0, 0.3082], ["F", "2d", 0, 0.5, 0.5], ["F", "4i", 0.1099, 0, 0.6461], ["F", "4i", 0.2571, 0, 0.7551], ["F", "4i", 0.4046, 0, 0.8411]], "relaxed_in": "r²SCAN", "starting_structure": "a calculated one from the Alexandria database"}, "values": {"gap_slope_with_pressure_meV_per_GPa": null, "gap_slope_with_log_volume_eV": null, "least_direct_gap_slope_with_log_volume_eV": null, "log_moment_slope_with_log_volume": 0.15, "hydrostatic_bulk_modulus_GPa": 65.4}, "ground_state": {"method": "r²SCAN", "program": "dft", "energy_above_hull_meV_per_atom": 52, "band_gap_eV": 0.4, "magnetic_order": "ferromagnetic"}, "notes_on_the_results": {"notes": ["With 1% less and more volume (steps of 0.01 in ln V), and the shape and atoms relaxed, in the same magnetic order, the pressure changes by +0.68 and −0.62 GPa, which is a bulk modulus of 65.4 GPa. Each 1% of volume changes a by 0.38%, b by 0.24% and c by 0.38%, and the angles too.", "The r²SCAN gap changes by −39 meV when squeezed and by +49 meV when stretched. Those make no single slope. The squeezed side alone gives a dE/d ln V of 3.92 eV and the stretched side 4.91, and neither counts as a result.", "The least direct gap changes by −39 meV when squeezed and by +49 meV when stretched. Those make no single slope. The squeezed side alone gives a dE/d ln V of 3.94 eV and the stretched side 4.92, and neither counts as a result.", "The integral of the spin density's size, which is 0.11 μB per atom, changes by −0.15% when squeezed and by +0.16% when stretched, so d ln m/d ln V is 0.15. The net moment doesn't change.", "The remaining notes are on the crystal's structure and ground state.", "The crystal's relaxation began in space group I4/mmm with 10 atoms in the primitive cell, and didn't keep that symmetry."]}, "run_times": {"this_property": ["r²SCAN relaxation in a fixed cell, 9 runs (20 atoms, 144 k-points, spin-polarised): from 20 s (1 step) to 62 s (5 steps) on 16 vCPUs, summing to 4.9 min.", "r²SCAN single point, 3 runs (10 atoms, 280 k-points, spin-polarised): 8 to 11 s each on 16 vCPUs (AMD EPYC), summing to 28 s.", "r²SCAN single point with band energies, 3 runs (10 atoms, 280 k-points, spin-polarised): from 10 s (bands at 55 k-points) to 17 s (bands at 56 k-points) on 16 vCPUs, summing to 38 s.", "Together these used 95 vCPU-minutes."]}}